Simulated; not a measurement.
{"material": "amorphous SiO₂/largely crystalline HfO₂ with an oxide layer of 50% Nd and 50% Sc, at 3.6×10¹⁴ cations/cm²", "family": "thinner and thicker dipole layers between amorphous silica and largely crystalline hafnia", "design": {"dopant": "Sc", "codopant": "Nd", "share": 50, "cations": 4}, "added_cations_1e14_per_cm2": {"Nd": 1.81, "Sc": 1.81}, "method": "Learned potentials made this structure. NEP89 quenched the two films, and PET-MAD relaxed them, and then, with every mass set to 25 u, melted the middle of the stack at 5000 K, held it at 3200 K for 4.5 ps, cooled it to 1400 K in 9 ps and then to 100 K, and relaxed it. r²SCAN in our DFT code at 500 eV (PAW, Γ point, dipole correction) then relaxed it for up to 12 steps, towards 0.12 eV/Å. Atoms tagged 0 stayed where the potentials put them, and those tagged 2 moved as one body. The undoped stacks' and crystalline oxides' values were calculated beforehand in our DFT code, with the same PAW files. A threshold shift is the vacuum step of a blank, which is the same stack with a layer of HfO₂, less this stack's. The learned potential is poor for open 4f shells, so it melted La in place of Nd, and only the DFT relaxation tells the two apart. There Nd is trivalent, with its 4f electrons held in the core, so their levels are left out of the gap. The blank's layer has as many cations as this one. What HSE06 adds to the blank is taken from a blank with eight. No cell was tested for whether bonds still join the silica to the hafnia.", "check_against_measurements": "At this dose the method failed its check. With La, Al and Y, mean shifts from the blank were 0.165 V off, where predicting no shift gives 0.166, though the three came out in the measured order. From the stack with no layer, which wasn't the check's zero, they were 0.05 V off. The measured values were interpolated or scaled from other doses, and the other elements and quantities are unchecked at this one. No measured shift was compared for Nd. Measured with Sc alone, in other stacks: −0.05 V for a whole film of its oxide, with fixed charge taken out (Adachi et al., ECS Transactions 11(4), 157, 2007).", "limits": "There is no silicon channel, gate metal or fixed charge, and the layer was put at the interface by hand. The potentials have no explicit long-range electrostatics. PET-MAD's energies favour large dipoles more than r²SCAN's do, so it probably exaggerates differences between layers. The slab's free faces can set its gap. The melt's height is fixed by an assumed volume for each oxide, which the added thickness mostly repeats.", "note": "This is one small glass. Its step scatters from glass to glass by 0.6 to 1.2 V, depending on the layer, so only the mean of many is a prediction. A state's shares are as our DFT code divides it among the atoms, and another division would give other shares.", "caution": "Some of these results are doubtful; see the notes after them.", "zero_of_the_shifts": "The blank only adds HfO₂ to HfO₂, which should shift nothing, yet its vacuum step lies 0.21 ± 0.05 V from that of the stack with no layer, for an unknown cause. So the zero of these shifts is unsure by about that much, and those from the blank were mostly more negative than the measured ones.", "threshold_shift_of_all_cells_V": {"mean": -0.239, "standard_error": 0.07, "cells": 127, "mean_from_the_stack_with_no_layer": -0.028}, "r2SCAN": {"vacuum_step_hafnia_less_silica_eV": -1.543, "slab_gap_eV": 3.818, "highest_filled_state_shares": {"O": 0.94, "Si": 0.03, "Hf": 0.02, "Sc": 0.0, "Nd": 0.01}, "lowest_empty_state_shares": {"O": 0.4, "Si": 0.0, "Hf": 0.6, "Sc": 0.0, "Nd": 0.0}, "threshold_shift_V": 0.272, "largest_force_left_eV_per_angstrom": 0.083, "dopants": {"Nd": {"effective_coordination_number": 4.79, "oxygen_bond_angstrom": 2.338, "share_of_its_oxygens_on_Si": 0.55, "share_of_its_oxygens_on_Hf": 0.55}, "Sc": {"effective_coordination_number": 4.46, "oxygen_bond_angstrom": 2.068, "share_of_its_oxygens_on_Si": 0.44, "share_of_its_oxygens_on_Hf": 0.56}}, "Si_O_Si_bridges": 44, "oxygens_on_one_Si": 8, "O_O_bonds": 0}, "structure_from_the_learned_potentials": {"cell_angstrom": [10.5, 10.5, 28.0], "elements": "O O Si Si O O O O O Si O O O Si Si Si O O Si O Si O O Si O Si O Si O O O O O O O Si Si O Si O Si Si Si O O O Si Si O Si O O O O Si O O Si O O O O O O Si O O O O O Si O Hf O O O O Hf Hf Hf O O O O O Hf O Hf O Hf O O O O Hf Hf O O Hf O O O Hf Hf Hf O O O O Hf O O Hf O O Hf Hf O O O O O O O O Hf O Hf O O O O Hf O O O Hf Hf O Hf O O Hf O O Sc Sc O O O Nd O Nd O", "tags": "0101110001010011111010110011101101100000001000010100000110111011010100112212122211112121211122221212111212221122211211221221111211121221222112121111111111", "positions_angstrom": [[4.548, 9.423, 6.375], [9.846, 3.471, 9.446], [1.286, 8.733, 8.984], [0.402, 2.319, 9.895], [3.683, 1.528, 13.32], [3.656, 0.621, 10.706], [8.358, 1.677, 8.545], [8.595, 7.397, 7.839], [8.01, 4.345, 7.65], [4.133, 6.267, 10.37], [7.079, 8.586, 5.886], [10.278, 1.18, 10.854], [4.397, 6.359, 8.762], [4.321, 5.8, 7.266], [3.207, 8.012, 12.657], [3.339, 0.357, 12.273], [8.83, 8.525, 10.189], [7.669, 5.037, 12.303], [9.073, 5.647, 11.747], [0.946, 1.65, 8.527], [9.36, 7.271, 9.272], [2.76, 8.645, 8.297], [5.944, 1.408, 9.782], [2.796, 3.908, 11.201], [8.089, 6.135, 5.659], [7.242, 4.876, 6.306], [7.328, 9.011, 12.436], [4.371, 1.833, 9.886], [3.996, 9.475, 12.791], [6.336, 0.711, 5.403], [3.631, 7.598, 11.119], [2.884, 5.244, 10.338], [6.229, 2.314, 7.443], [6.26, 6.819, 13.814], [2.432, 4.361, 12.699], [0.662, 1.818, 6.917], [0.393, 9.435, 6.31], [3.767, 2.085, 8.377], [6.037, 2.273, 5.845], [2.039, 2.406, 6.341], [8.977, 3.139, 8.114], [6.831, 1.205, 8.443], [0.515, 10.395, 11.515], [0.237, 0.528, 6.011], [6.647, 10.227, 7.822], [4.456, 2.57, 5.704], [3.451, 2.866, 6.96], [8.714, 8.591, 11.812], [1.895, 8.942, 5.868], [0.919, 4.538, 13.387], [9.952, 2.892, 6.832], [6.951, 3.549, 5.334], [3.434, 4.455, 7.242], [9.718, 8.455, 5.716], [8.378, 7.651, 6.251], [4.202, 3.113, 10.883], [1.651, 2.937, 10.656], [3.227, 8.516, 6.723], [9.874, 9.616, 12.348], [10.3, 4.698, 12.159], [1.686, 0.453, 12.526], [3.613, 6.975, 6.395], [3.648, 7.075, 13.906], [5.384, 5.773, 11.321], [6.135, 9.835, 6.325], [8.966, 5.949, 10.139], [0.512, 7.299, 9.161], [9.237, 7.143, 12.43], [0.296, 9.447, 7.923], [5.799, 5.492, 6.7], [6.193, 5.569, 12.739], [1.273, 9.57, 10.35], [1.391, 0.139, 21.137], [5.226, 8.894, 20.657], [0.004, 0.512, 14.798], [0.023, 0.143, 22.61], [0.706, 7.129, 19.0], [9.228, 1.889, 22.237], [1.39, 7.139, 21.136], [9.228, 8.888, 22.24], [0.794, 5.831, 14.296], [1.135, 5.051, 16.907], [1.446, 1.826, 16.948], [8.479, 8.325, 18.256], [5.271, 7.142, 22.616], [7.593, 7.26, 16.915], [8.083, 0.139, 22.665], [5.169, 5.268, 18.428], [2.503, 1.889, 20.853], [0.016, 5.272, 18.447], [6.086, 7.113, 18.862], [8.878, 5.673, 17.304], [0.024, 7.142, 22.61], [8.083, 3.64, 22.664], [3.975, 8.888, 22.241], [6.64, 7.14, 21.142], [2.709, 10.331, 15.356], [10.476, 5.395, 20.652], [1.821, 1.528, 14.657], [7.751, 1.89, 20.853], [3.855, 5.435, 16.896], [5.935, 8.415, 16.485], [7.797, 3.843, 17.166], [1.391, 3.64, 21.136], [5.263, 9.019, 18.354], [8.082, 7.138, 22.666], [5.271, 0.141, 22.614], [7.752, 5.39, 20.852], [4.013, 3.491, 18.582], [5.357, 1.879, 18.528], [7.754, 8.889, 20.854], [5.272, 3.641, 22.616], [3.975, 5.389, 22.242], [6.417, 5.414, 16.724], [1.284, 3.602, 19.012], [3.976, 1.888, 22.242], [8.83, 0.868, 15.678], [5.448, 4.5, 13.763], [10.476, 8.894, 20.653], [5.225, 5.394, 20.658], [8.39, 8.149, 15.308], [0.023, 3.641, 22.608], [2.83, 3.64, 22.664], [7.096, 0.313, 14.813], [8.547, 2.802, 15.667], [0.107, 1.859, 18.496], [6.56, 3.791, 18.966], [6.64, 0.138, 21.142], [3.434, 8.536, 17.991], [9.29, 3.412, 18.434], [0.763, 8.887, 16.837], [2.831, 0.139, 22.664], [2.411, 10.076, 17.232], [10.476, 1.894, 20.651], [2.504, 8.89, 20.849], [1.138, 0.063, 19.002], [9.227, 5.389, 22.238], [6.639, 3.64, 21.142], [5.224, 1.895, 20.658], [2.564, 3.742, 17.147], [9.34, 0.545, 17.622], [2.83, 7.139, 22.663], [10.297, 8.897, 18.54], [2.503, 5.39, 20.851], [0.745, 3.125, 14.134], [6.771, 8.846, 14.311], [4.731, 6.002, 15.077], [4.147, 0.492, 17.864], [6.407, 0.159, 19.033], [3.34, 2.842, 15.536], [0.357, 7.979, 14.538], [1.643, 8.248, 12.744], [5.447, 2.256, 14.618], [6.223, 2.452, 16.83]]}, "structure_after_r2SCAN": {"cell_angstrom": [10.5, 10.5, 28.0], "elements": "O O Si Si O O O O O Si O O O Si Si Si O O Si O Si O O Si O Si O Si O O O O O O O Si Si O Si O Si Si Si O O O Si Si O Si O O O O Si O O Si O O O O O O Si O O O O O Si O Hf O O O O Hf Hf Hf O O O O O Hf O Hf O Hf O O O O Hf Hf O O Hf O O O Hf Hf Hf O O O O Hf O O Hf O O Hf Hf O O O O O O O O Hf O Hf O O O O Hf O O O Hf Hf O Hf O O Hf O O Sc Sc O O O Nd O Nd O", "tags": "0101110001010011111010110011101101100000001000010100000110111011010100112212122211112121211122221212111212221122211211221221111211121221222112121111111111", "positions_angstrom": [[4.548, 9.423, 6.375], [9.849, 3.47, 9.442], [1.286, 8.733, 8.984], [0.393, 2.312, 9.895], [3.654, 1.51, 13.191], [3.631, 0.584, 10.619], [8.358, 1.677, 8.545], [8.595, 7.397, 7.839], [8.01, 4.345, 7.65], [4.123, 6.24, 10.347], [7.079, 8.586, 5.886], [10.233, 1.172, 10.835], [4.397, 6.359, 8.762], [4.321, 5.8, 7.266], [3.185, 8.013, 12.585], [3.31, 0.322, 12.18], [8.834, 8.541, 10.126], [7.688, 4.986, 12.222], [9.075, 5.638, 11.679], [0.946, 1.65, 8.527], [9.368, 7.271, 9.248], [2.76, 8.645, 8.297], [5.949, 1.414, 9.788], [2.789, 3.887, 11.199], [8.089, 6.135, 5.659], [7.242, 4.876, 6.306], [7.236, 8.989, 12.266], [4.37, 1.821, 9.87], [4.008, 9.461, 12.702], [6.336, 0.711, 5.403], [3.607, 7.576, 11.062], [2.884, 5.205, 10.307], [6.229, 2.314, 7.443], [6.285, 6.749, 13.735], [2.433, 4.388, 12.688], [0.662, 1.818, 6.917], [0.393, 9.435, 6.31], [3.767, 2.085, 8.377], [6.037, 2.273, 5.845], [2.039, 2.406, 6.341], [8.977, 3.139, 8.114], [6.831, 1.205, 8.443], [0.466, 10.38, 11.481], [0.237, 0.528, 6.011], [6.647, 10.227, 7.822], [4.456, 2.57, 5.704], [3.451, 2.866, 6.96], [8.658, 8.585, 11.732], [1.895, 8.942, 5.868], [0.895, 4.579, 13.333], [9.952, 2.892, 6.832], [6.951, 3.549, 5.334], [3.434, 4.455, 7.242], [9.718, 8.455, 5.716], [8.378, 7.651, 6.251], [4.195, 3.087, 10.886], [1.64, 2.898, 10.69], [3.227, 8.516, 6.723], [9.817, 9.595, 12.309], [10.32, 4.711, 12.068], [1.66, 0.445, 12.456], [3.613, 6.975, 6.395], [3.665, 7.079, 13.808], [5.398, 5.756, 11.257], [6.135, 9.835, 6.325], [8.952, 5.944, 10.083], [0.512, 7.299, 9.161], [9.186, 7.143, 12.36], [0.296, 9.447, 7.923], [5.799, 5.492, 6.7], [6.217, 5.52, 12.65], [1.256, 9.582, 10.33], [1.277, 0.054, 20.859], [5.112, 8.809, 20.38], [-0.093, 0.5, 14.604], [-0.091, 0.058, 22.332], [0.599, 7.052, 18.732], [9.114, 1.804, 21.959], [1.276, 7.054, 20.858], [9.114, 8.803, 21.962], [0.725, 5.894, 14.192], [1.085, 4.984, 16.672], [1.379, 1.759, 16.716], [8.368, 8.254, 17.974], [5.157, 7.057, 22.338], [7.536, 7.207, 16.597], [7.969, 0.054, 22.387], [5.105, 5.183, 18.195], [2.389, 1.804, 20.575], [-0.076, 5.197, 18.151], [6.014, 7.033, 18.616], [8.809, 5.614, 16.983], [-0.09, 7.057, 22.332], [7.969, 3.555, 22.386], [3.861, 8.803, 21.963], [6.526, 7.055, 20.864], [2.59, 10.255, 15.134], [10.362, 5.31, 20.374], [1.759, 1.51, 14.5], [7.637, 1.805, 20.576], [3.769, 5.378, 16.717], [5.831, 8.316, 16.219], [7.717, 3.788, 16.882], [1.276, 3.555, 20.858], [5.179, 8.926, 18.098], [7.968, 7.054, 22.388], [5.157, 0.056, 22.336], [7.638, 5.306, 20.575], [3.947, 3.401, 18.36], [5.266, 1.782, 18.255], [7.64, 8.804, 20.576], [5.158, 3.556, 22.338], [3.861, 5.304, 21.964], [6.327, 5.358, 16.473], [1.185, 3.519, 18.75], [3.862, 1.803, 21.965], [8.698, 0.809, 15.412], [5.452, 4.439, 13.632], [10.362, 8.809, 20.375], [5.111, 5.309, 20.38], [8.314, 8.259, 15.081], [-0.091, 3.556, 22.33], [2.716, 3.555, 22.386], [6.932, 0.317, 14.548], [8.422, 2.744, 15.366], [0.008, 1.784, 18.223], [6.497, 3.707, 18.696], [6.526, 0.054, 20.864], [3.355, 8.428, 17.733], [9.21, 3.345, 18.128], [0.663, 8.787, 16.58], [2.717, 0.054, 22.386], [2.326, 9.965, 17.0], [10.362, 1.809, 20.373], [2.39, 8.805, 20.572], [1.027, -0.029, 18.722], [9.113, 5.304, 21.96], [6.525, 3.555, 20.864], [5.11, 1.81, 20.38], [2.504, 3.668, 16.943], [9.224, 0.504, 17.347], [2.716, 7.054, 22.385], [10.185, 8.805, 18.274], [2.389, 5.305, 20.574], [0.711, 3.156, 14.065], [6.586, 8.849, 14.113], [4.695, 5.938, 14.951], [4.057, 0.392, 17.61], [6.321, 0.074, 18.761], [3.335, 2.77, 15.378], [0.231, 8.039, 14.347], [1.634, 8.29, 12.654], [5.419, 2.236, 14.405], [6.157, 2.366, 16.586]]}, "notes_on_the_results": {"known_limit": "Where our DFT code holds a lanthanide's 4f shell in the core, it uses pslibrary's PAW files with an added f projector. That projector was set by agreement with VASP, so a repeat in VASP isn't wholly independent. "}, "run_times": ["melt and quench of 2 cells with the learned potential PET-MAD, 64 runs (154 atoms): 2,997 to 4,966 s each on 4 vCPUs (AMD EPYC, Intel Xeon).", "r²SCAN relaxation in our DFT code, 128 runs (154 atoms): 98 to 805 s each on 16 vCPUs (AMD EPYC, Intel Xeon).", "HSE06 single point in our DFT code, 4 runs (154 atoms): 372 to 585 s each on 16 vCPUs (AMD EPYC)."]}